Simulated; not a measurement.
{"material": "amorphous SiO₂/largely crystalline HfO₂ with an oxide layer of 75% Pb and 25% Cs", "family": "dipole layers between amorphous silica and largely crystalline hafnia", "design": {"dopant": "Cs", "codopant": "Pb", "share": 75}, "added_cations_1e14_per_cm2": {"Cs": 1.81, "Pb": 5.44}, "method": "Learned potentials made this structure. NEP89 quenched the two films, and PET-MAD relaxed them, and then, with every mass set to 25 u, melted the middle of the stack at 5000 K, held it at 3200 K for 4.5 ps, cooled it to 1400 K in 9 ps and then to 100 K, and relaxed it. r²SCAN at 500 eV (PAW, Γ point, dipole correction) then relaxed it for up to 12 steps, towards 0.12 eV/Å. Atoms tagged 0 stayed where the potentials put them, and those tagged 2 moved as one body. The undoped stacks' and crystalline oxides' values were calculated beforehand in the DFT code, with the same PAW files. A threshold shift is the vacuum step of a blank, which is the same stack with a layer of HfO₂, less this stack's.", "check_against_measurements": "This method missed its check: for six elements, differences between mean shifts were 0.32 V off, where 0.25 was allowed and predicting no change gives 0.44. That supports a large change's direction, and not its size. The other quantities are unchecked. No measured shift was compared for Cs. No measured shift was compared for Pb.", "limits": "There is no silicon channel, gate metal or fixed charge, and the layer was put at the interface by hand. The potentials have no explicit long-range electrostatics. PET-MAD's energies favour large dipoles more than r²SCAN's do, so it probably exaggerates differences between layers. The slab's free faces can set its gap. The melt's height is fixed by an assumed volume for each oxide, which the added thickness mostly repeats.", "note": "This is one small glass. Its step scatters from glass to glass by 0.6 to 1.2 V, depending on the layer, so only the mean of many is a prediction. A state's shares are as the DFT code divides it among the atoms, and another division would give other shares.", "zero_of_the_shifts": "The blank only adds HfO₂ to HfO₂, which should shift nothing, yet its vacuum step lies 0.26 ± 0.05 V from that of the stack with no layer, for an unknown cause. So the zero of these shifts is unsure by about that much, and those from the blank were mostly more negative than the measured ones.", "threshold_shift_of_all_cells_V": {"mean": -1.32, "standard_error": 0.08, "cells": 127, "mean_from_the_stack_with_no_layer": -1.052}, "r2SCAN": {"vacuum_step_hafnia_less_silica_eV": 0.937, "slab_gap_eV": 2.719, "highest_filled_state_shares": {"Si": 0.0, "O": 0.96, "Hf": 0.04, "Pb": 0.0, "Cs": 0.0}, "lowest_empty_state_shares": {"Si": 0.04, "O": 0.41, "Hf": 0.0, "Pb": 0.55, "Cs": 0.0}, "threshold_shift_V": -2.185, "largest_force_left_eV_per_angstrom": 0.092, "dopants": {"Cs": {"effective_coordination_number": 7.23, "oxygen_bond_angstrom": 3.217, "share_of_its_oxygens_on_Si": 0.44, "share_of_its_oxygens_on_Hf": 0.75}, "Pb": {"effective_coordination_number": 3.58, "oxygen_bond_angstrom": 2.371, "share_of_its_oxygens_on_Si": 0.3, "share_of_its_oxygens_on_Hf": 0.74}}, "Si_O_Si_bridges": 44, "oxygens_on_one_Si": 8, "O_O_bonds": 0}, "structure_from_the_learned_potentials": {"cell_angstrom": [10.5, 10.5, 30.0], "elements": "Si O O O O O O Si O Si O O Si O Si Si O O O O O O O Si O Si Si Si O Si O O Si O Si O O O Si Si O O O O O O Si Si O O O O O O Si Si O O O O O Si Si O O O O Si O Si O Si Hf O O Hf O O Hf Hf Hf O O Hf O O Hf O O O O O O Hf Hf O O Hf O O O O O O O O Hf O O Hf O O Hf Hf O O Hf O O O O O O Hf O Hf O O O Hf O O O Hf Hf Hf Hf O O O O O Hf Hf Pb O Pb O Pb Cs O O O O Pb Cs Pb O Pb", "tags": "111010101010111010011001010101100011111010010110000111001101001101000001211112221112221121212212111211121112221221221211222121111212212121212222111111111111111", "positions_angstrom": [[4.365, 5.072, 11.239], [1.943, 8.109, 12.144], [2.774, 6.99, 14.277], [4.388, 4.452, 6.21], [1.095, 8.889, 14.688], [7.135, 4.186, 6.143], [1.686, 0.587, 16.075], [8.097, 5.47, 6.519], [5.223, 3.743, 10.832], [2.338, 1.19, 5.955], [6.111, 1.413, 9.935], [5.652, 2.505, 7.588], [5.213, 7.824, 9.834], [7.599, 5.928, 10.313], [9.742, 5.888, 12.598], [0.326, 8.301, 8.58], [6.749, 8.262, 10.377], [5.387, 7.601, 8.188], [7.51, 8.94, 7.122], [9.047, 7.21, 11.835], [4.764, 6.364, 10.375], [2.685, 3.723, 7.923], [7.8, 0.941, 7.712], [1.682, 4.138, 12.112], [9.202, 10.196, 5.566], [4.788, 2.127, 10.688], [0.176, 9.542, 5.898], [1.461, 7.715, 13.649], [9.549, 5.746, 5.818], [2.38, 9.066, 10.891], [0.527, 0.672, 13.692], [5.148, 8.707, 5.926], [6.307, 1.23, 8.36], [0.181, 9.492, 7.512], [0.593, 10.394, 15.126], [4.57, 5.518, 12.799], [9.354, 8.056, 9.399], [3.976, 8.826, 10.404], [7.41, 4.796, 9.221], [5.132, 10.328, 6.183], [8.705, 4.841, 13.189], [1.743, 5.409, 5.983], [5.978, 4.854, 8.424], [0.187, 6.699, 13.691], [0.517, 6.892, 7.79], [3.525, 1.961, 9.652], [3.494, 5.552, 14.014], [0.481, 6.482, 6.216], [0.49, 7.967, 5.43], [2.345, 2.781, 5.497], [3.814, 0.568, 5.637], [1.822, 0.039, 11.369], [1.521, 8.603, 9.589], [0.341, 4.985, 11.739], [2.765, 4.144, 6.352], [6.256, 7.944, 6.858], [8.041, 3.376, 9.699], [4.208, 5.266, 15.408], [8.501, 5.274, 8.094], [4.664, 1.495, 12.12], [6.557, 0.323, 5.52], [7.849, 10.387, 6.451], [8.219, 7.446, 10.438], [1.542, 2.54, 12.214], [1.267, 0.123, 5.325], [0.907, 2.584, 9.472], [5.297, 0.058, 7.808], [2.272, 2.344, 8.668], [1.971, 1.234, 7.538], [5.749, 4.013, 7.034], [7.004, 6.656, 6.239], [0.755, 1.103, 12.111], [10.01, 2.204, 24.239], [9.765, 10.354, 16.041], [7.515, 7.729, 21.015], [4.9, 3.885, 16.664], [7.03, 1.348, 18.717], [3.612, 3.953, 24.666], [2.17, 7.452, 23.144], [4.76, 5.701, 24.232], [8.814, 0.524, 17.76], [7.437, 3.518, 20.501], [6.906, 3.769, 17.075], [10.008, 5.704, 24.248], [6.01, 5.702, 22.647], [6.052, 0.451, 24.614], [8.105, 4.208, 18.75], [4.633, 7.093, 20.131], [8.86, 7.455, 24.675], [7.4, 6.026, 18.581], [8.864, 0.46, 24.674], [1.76, 2.04, 19.021], [8.861, 3.952, 24.67], [4.759, 9.199, 24.238], [3.51, 9.021, 20.483], [0.76, 9.197, 22.663], [3.416, 2.644, 16.85], [2.834, 0.872, 17.649], [10.121, 7.757, 20.229], [0.803, 3.955, 24.612], [5.606, 8.227, 17.519], [2.031, 5.907, 19.015], [2.271, 7.422, 21.081], [3.288, 9.2, 22.85], [2.676, 0.345, 21.098], [7.181, 0.269, 16.48], [0.627, 6.127, 20.431], [8.539, 2.205, 22.85], [0.804, 0.454, 24.613], [7.425, 7.454, 23.141], [7.534, 0.476, 21.11], [3.612, 7.452, 24.665], [10.011, 9.203, 24.25], [5.805, 10.289, 17.954], [8.538, 9.206, 22.863], [3.284, 5.702, 22.849], [8.847, 9.234, 20.537], [0.766, 2.203, 22.657], [7.815, 9.204, 18.733], [4.447, 1.319, 19.193], [0.758, 5.706, 22.661], [3.29, 2.201, 22.856], [6.053, 3.958, 24.613], [3.07, 2.226, 20.489], [3.612, 0.45, 24.669], [6.447, 7.582, 19.334], [5.506, 2.693, 14.999], [4.452, 5.091, 18.22], [5.363, 9.49, 19.856], [7.426, 0.455, 23.146], [9.877, 0.134, 19.443], [8.537, 5.705, 22.86], [6.052, 7.448, 24.608], [6.236, 1.925, 20.417], [7.423, 3.955, 23.141], [3.703, 5.328, 20.021], [4.759, 2.202, 24.245], [4.361, 0.046, 16.649], [6.013, 2.208, 22.662], [2.794, 9.396, 18.671], [0.802, 7.454, 24.622], [6.013, 9.198, 22.656], [2.174, 3.952, 23.14], [2.175, 0.451, 23.142], [9.702, 2.78, 8.198], [4.664, 3.491, 20.521], [8.166, 2.758, 11.979], [2.156, 4.061, 20.994], [7.605, 2.336, 15.436], [7.756, 7.59, 15.474], [2.279, 4.522, 13.614], [9.807, 1.303, 11.469], [2.809, 4.638, 11.051], [9.232, 2.503, 17.881], [3.457, 7.599, 17.253], [0.976, 4.265, 16.703], [3.971, 1.321, 14.251], [9.892, 4.818, 19.476], [10.243, 2.29, 20.262]]}, "structure_after_r2SCAN": {"cell_angstrom": [10.5, 10.5, 30.0], "elements": "Si O O O O O O Si O Si O O Si O Si Si O O O O O O O Si O Si Si Si O Si O O Si O Si O O O Si Si O O O O O O Si Si O O O O O O Si Si O O O O O Si Si O O O O Si O Si O Si Hf O O Hf O O Hf Hf Hf O O Hf O O Hf O O O O O O Hf Hf O O Hf O O O O O O O O Hf O O Hf O O Hf Hf O O Hf O O O O O O Hf O Hf O O O Hf O O O Hf Hf Hf Hf O O O O O Hf Hf Pb O Pb O Pb Cs O O O O Pb Cs Pb O Pb", "tags": "111010101010111010011001010101100011111010010110000111001101001101000001211112221112221121212212111211121112221221221211222121111212212121212222111111111111111", "positions_angstrom": [[4.427, 5.041, 11.167], [2.095, 8.095, 12.048], [2.979, 6.913, 14.154], [4.388, 4.452, 6.21], [1.426, 8.878, 14.585], [7.135, 4.186, 6.143], [1.816, 0.58, 15.985], [8.097, 5.47, 6.519], [5.283, 3.731, 10.717], [2.338, 1.19, 5.955], [6.134, 1.385, 9.928], [5.652, 2.505, 7.588], [5.246, 7.841, 9.829], [7.61, 5.94, 10.304], [9.872, 5.917, 12.535], [0.326, 8.301, 8.58], [6.785, 8.272, 10.359], [5.387, 7.601, 8.188], [7.51, 8.94, 7.122], [9.111, 7.215, 11.798], [4.798, 6.389, 10.378], [2.685, 3.723, 7.923], [7.8, 0.941, 7.712], [1.734, 4.136, 12.006], [9.202, 10.196, 5.566], [4.805, 2.121, 10.65], [0.176, 9.542, 5.898], [1.676, 7.679, 13.56], [9.549, 5.746, 5.818], [2.438, 9.089, 10.815], [0.653, 0.623, 13.601], [5.148, 8.707, 5.926], [6.307, 1.23, 8.36], [0.181, 9.492, 7.512], [0.79, 10.322, 15.012], [4.682, 5.377, 12.735], [9.363, 8.07, 9.38], [4.031, 8.874, 10.33], [7.411, 4.793, 9.228], [5.132, 10.328, 6.183], [8.864, 4.856, 13.151], [1.743, 5.409, 5.983], [5.978, 4.854, 8.424], [0.352, 6.729, 13.588], [0.517, 6.892, 7.79], [3.549, 1.953, 9.599], [3.598, 5.426, 13.938], [0.481, 6.482, 6.216], [0.49, 7.967, 5.43], [2.345, 2.781, 5.497], [3.814, 0.568, 5.637], [1.836, 0.047, 11.25], [1.566, 8.587, 9.532], [0.427, 5.032, 11.613], [2.765, 4.144, 6.352], [6.256, 7.944, 6.858], [8.049, 3.385, 9.703], [4.267, 5.03, 15.318], [8.501, 5.274, 8.094], [4.636, 1.518, 12.073], [6.557, 0.323, 5.52], [7.849, 10.387, 6.451], [8.245, 7.451, 10.433], [1.552, 2.551, 12.108], [1.267, 0.123, 5.325], [0.915, 2.593, 9.471], [5.297, 0.058, 7.808], [2.272, 2.344, 8.668], [1.971, 1.234, 7.538], [5.749, 4.013, 7.034], [7.004, 6.656, 6.239], [0.793, 1.104, 12.036], [10.395, 1.886, 24.016], [9.95, 10.115, 15.866], [7.895, 7.413, 20.785], [5.157, 3.666, 16.509], [7.3, 1.007, 18.518], [3.997, 3.634, 24.442], [2.554, 7.133, 22.92], [5.145, 5.382, 24.008], [9.066, 0.226, 17.637], [7.772, 3.197, 20.295], [7.141, 3.457, 16.959], [10.393, 5.385, 24.024], [6.395, 5.384, 22.424], [6.437, 0.132, 24.39], [8.418, 3.94, 18.565], [5.017, 6.847, 19.94], [9.245, 7.136, 24.451], [7.782, 5.776, 18.325], [9.248, 0.142, 24.45], [2.05, 1.765, 18.874], [9.246, 3.633, 24.446], [5.144, 8.88, 24.014], [3.889, 8.726, 20.302], [1.144, 8.878, 22.439], [3.727, 2.386, 16.726], [3.072, 0.576, 17.528], [10.51, 7.435, 20.0], [1.188, 3.636, 24.389], [5.898, 7.967, 17.317], [2.396, 5.591, 18.8], [2.676, 7.068, 20.85], [3.672, 8.882, 22.626], [3.046, 0.048, 20.883], [7.409, -0.013, 16.28], [0.993, 5.795, 20.22], [8.924, 1.886, 22.627], [1.188, 0.135, 24.389], [7.81, 7.135, 22.917], [7.937, 0.179, 20.885], [3.996, 7.133, 24.441], [10.396, 8.884, 24.026], [6.01, 10.006, 17.712], [8.923, 8.887, 22.64], [3.669, 5.383, 22.625], [9.235, 8.91, 20.343], [1.151, 1.884, 22.433], [8.175, 8.895, 18.532], [4.725, 1.03, 18.967], [1.143, 5.388, 22.437], [3.675, 1.882, 22.632], [6.438, 3.64, 24.389], [3.406, 1.948, 20.297], [3.997, 0.131, 24.445], [6.821, 7.319, 19.107], [5.754, 2.539, 14.822], [4.828, 4.906, 18.067], [5.715, 9.246, 19.658], [7.811, 0.136, 22.922], [10.242, -0.174, 19.232], [8.922, 5.386, 22.636], [6.436, 7.13, 24.385], [6.564, 1.599, 20.221], [7.808, 3.636, 22.917], [4.065, 5.08, 19.886], [5.144, 1.883, 24.021], [4.56, -0.192, 16.402], [6.398, 1.89, 22.438], [3.15, 9.13, 18.485], [1.187, 7.135, 24.398], [6.398, 8.879, 22.432], [2.559, 3.633, 22.916], [2.56, 0.132, 22.918], [9.685, 2.763, 8.244], [5.009, 3.206, 20.299], [8.207, 2.806, 12.049], [2.509, 3.786, 20.783], [7.839, 2.034, 15.339], [8.165, 7.471, 15.421], [2.321, 4.5, 13.504], [9.815, 1.318, 11.453], [2.874, 4.621, 10.954], [9.474, 2.213, 17.706], [3.74, 7.198, 17.134], [1.2, 3.88, 16.548], [4.148, 1.145, 14.3], [10.23, 4.504, 19.289], [10.525, 1.986, 20.121]]}, "run_times": ["melt and quench of 2 cells with the learned potential PET-MAD, 64 runs (159 atoms): 3,173 to 6,071 s each on 4 vCPUs (AMD EPYC).", "r²SCAN relaxation, 127 runs (159 atoms): 117 to 1,198 s each on 16 vCPUs (AMD EPYC, Intel Xeon).", "HSE06 single point, 4 runs (159 atoms): 474 to 796 s each on 16 vCPUs (AMD EPYC, Intel Xeon)."]}